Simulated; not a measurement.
{"formula": "La2MnCu3Ge4", "space_group": "P-4m2", "property": "magnetocrystalline anisotropy and orbital moments", "method": {"name": "r²SCAN with spin–orbit coupling, in the projected form, by second variation, summed by tetrahedra", "program": "dft", "known_error": "On 20 ferromagnetic metals in our tests, given their measured structures and orders, it had the measured easy direction for 16 and the anisotropy constant within a factor of two for 10, but another order can reverse its sign. r²SCAN has no unique form for spins that can tilt. On 60 random magnets with small cells, in the DFT code but with smearing, older PAW data and coarser k-meshes, the spin–orbit part in its multicollinear form, which we trust less, differed from the projected form's by a median of 21%, and had the other sign for 6. In the projected form, second variation came within 10% of self-consistent runs for 56 of the 58 of those that had both."}, "notes": ["The anisotropy is for 0 K, and includes the dipolar energy. We haven't tested the orbital moments against measurements.", "An element's sites are numbered as they come in the structure.", "The remaining notes are on the crystal's structure and ground state.", "r²SCAN can give a metal moments that are too large, or that the real one lacks, and can choose the wrong order."], "structure": {"cell": {"a": 4.268, "c": 10.198}, "sites": [["La", "2g", 0, 0.5, 0.2565], ["Mn", "1a", 0, 0, 0], ["Cu", "1b", 0.5, 0.5, 0], ["Cu", "2g", 0, 0.5, 0.6237], ["Ge", "1c", 0.5, 0.5, 0.5], ["Ge", "1d", 0, 0, 0.5], ["Ge", "2g", 0, 0.5, 0.8644]], "relaxed_in": "r²SCAN", "starting_structure": "a calculated one from the Alexandria database"}, "values": {"anisotropy_constant_MJ_per_m3": -0.2, "anisotropy_energy_meV_per_magnetic_atom": -0.24, "easy_plane_at_right_angles_to": "c", "direction_is_clear_of_the_k_point_error": true, "field_that_turns_it_out_of_the_plane_T": 2.0, "spin_magnetisation_T": 0.25, "orbital_moments_μB": {"spins along c": {"La": -0.002, "Mn": 0.008, "Cu2": 0.001}, "spins along a": {"La": -0.002, "Mn": 0.007, "Cu2": 0.002}}}, "ground_state": {"method": "r²SCAN", "program": "dft", "energy_above_hull_meV_per_atom": 30, "magnetic_order": "ferromagnetic"}, "notes_on_the_results": {"notes": ["Spin–orbit coupling is added to the collinear state by second variation. In r²SCAN the spin moments within atomic spheres are La 0.04, Mn 3.82, Ge3 −0.07 μB.", "The spins lie in the plane at right angles to c. Along c they cost 0.236 meV per magnetic atom more, so K = −0.204 MJ/m³, to within about 0.021 from the k-points and how they are summed.", "In meV per magnetic atom, the energy along a less that along c is made of −0.189 from spin–orbit coupling in second variation with smearing, −0.004 from removing the smearing and −0.043 from the dipolar fields between the atoms (without a sample's shape). Half the change in each element's spin–orbit energy is La −0.081, Mn −0.045, Cu −0.047, Ge −0.016. That splits what two elements cause together equally between them, and would add up to the first part if second order were exact.", "Orbital moments are means over a site's atoms, projected on orthogonalised (Löwdin) atomic orbitals, in second variation, and positive where parallel to the atom's spin.", "As a magnet it has no easy axis, and so no magnetic hardness.", "The dipolar part is summed over the spin density of the run without spin–orbit coupling. It leaves out each atom's field on itself, taking an atom to be all the points that lie nearest to it. With touching spheres as the atoms, it would be −0.039 meV per magnetic atom, in place of −0.043.", "In its projected form, r²SCAN sees the spin density only along the direction that is being tested, so a tilt of the spins away from that direction has no exchange field.", "The finest k-mesh has 1,728 points. The directions' energies are summed on it by tetrahedra, which have no smearing but converge more slowly with the k-mesh. The density, the spin and orbital moments and the elements' shares have a Gaussian smearing of 0.1 eV. The PAW data and the cutoff, of 528 eV, are the defaults of the DFT code."]}, "run_times": {"this_property": ["r²SCAN single point (10 atoms, 216 k-points, spin-polarised): 77 s on 4 vCPUs (Intel Xeon).", "NumPy and SciPy, dipolar sum over the spin density: 11 s on 4 vCPUs (Intel Xeon).", "r²SCAN single point with force-theorem magnetic anisotropy, continued from the converged state (10 atoms, 216 k-points, 1,728-point k-mesh for the non-self-consistent bands, spin-polarised): 11 min on 4 vCPUs (Intel Xeon).", "Together these used 51 vCPU-minutes."]}}